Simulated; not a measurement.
{"formula": "LiBa5GaN3F5", "space_group": "Pnma", "property": "spin–orbit splittings at the band edges", "method": {"name": "r²SCAN with spin–orbit coupling", "program": "dft", "known_error": "In our tests on 11 semiconductors with no atom heavier than tellurium, r²SCAN's split-off energies were typically 5% under the measured ones (in Carrier and Wei, arXiv:cond-mat/0403409), while its gaps are usually too narrow, and its spin splittings have had only one test against measurement (Sakano et al., arXiv:1205.3005)."}, "notes": ["The bands, and so the gap, were made self-consistent with spin–orbit coupling, with no atom moved.", "The crystal has an inversion, which with time reversal keeps every level twofold, so no band's spins are split.", "The remaining notes are on the crystal's structure and ground state.", "The gap in r²SCAN is typically 20 to 30% too narrow, by our tests."], "values": {"r²SCAN_gap_without_the_coupling_eV": 1.74, "r²SCAN_gap_with_the_coupling_eV": 1.74, "valence_top_at": "Γ", "conduction_bottom_at": "Γ", "valence_spin_splitting_meV": 0, "valence_spin_splitting_coefficient_α_eV_Å": 0, "conduction_spin_splitting_meV": 0, "conduction_spin_splitting_coefficient_α_eV_Å": 0}, "structure": {"cell": {"a": 15.386, "b": 5.701, "c": 12.192}, "sites": [["Li", "4c", 0.0486, 0.25, 0.0955], ["Ba", "4c", 0.0106, 0.25, 0.3779], ["Ba", "4c", 0.0637, 0.25, 0.8176], ["Ba", "4c", 0.245, 0.25, 0.2217], ["Ba", "4c", 0.3354, 0.25, 0.8672], ["Ba", "4c", 0.3443, 0.25, 0.5301], ["Ga", "4c", 0.1414, 0.25, 0.5758], ["N", "4c", 0.0205, 0.25, 0.6013], ["N", "4c", 0.1853, 0.25, 0.4282], ["N", "4c", 0.2185, 0.25, 0.6978], ["F", "4a", 0, 0, 0], ["F", "4c", 0.1735, 0.25, 0.0095], ["F", "4c", 0.4065, 0.25, 0.3141], ["F", "8d", 0.089, 0.0127, 0.1993]], "relaxed_in": "r²SCAN", "starting_structure": "a calculated one from the Materials Project"}, "ground_state": {"method": "r²SCAN", "program": "dft", "energy_above_hull_meV_per_atom": 0, "magnetic_order": "none"}, "notes_on_the_results": {"notes": ["Without the coupling, neither edge is a threefold level that lies clear of the other bands, so no split-off energy is given."]}, "run_times": {"this_property": ["r²SCAN+SOC single point with band energies (60 atoms, 8 k-points, with a search for the band edges over many further k-points): 48 s on 16 vCPUs (AMD EPYC)."]}}